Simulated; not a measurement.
{"formula": "TiCrIrAl", "space_group": "F-43m", "property": "relaxed structure and formation energy", "method": {"name": "r²SCAN", "program": "dft", "known_error": "On magnetic metals in our tests, it missed measured formation enthalpies by 0.08 eV per atom and volumes by 2% on average. Its competing phases and elements may have used any of our builds. Put on one zero, their energies agreed within 0.13 meV per atom in nine of ten, but about one magnetic run in fifty ended in another state."}, "notes": ["A learned potential took the relaxation's first steps, and DFT finished it. No distortion of lower symmetry was looked for, except any that an order of spins or orbitals brings, so the crystal may be unstable against one.", "The values with spin–orbit coupling rest on a further run, with no atom moved and the spins started along c. All the others leave it out.", "The hull is built from a list of measured and predicted phases of these elements, in the same method. Most of those were relaxed by a learned potential and then loosely by DFT, which in a few left the potential's cell as it was.", "In our tests the cohesive energies of 22 transition metals missed by 0.4 eV per atom on average, and a compound carries its elements' errors in proportion.", "The states at the Fermi level are averaged over about 0.1 eV.", "Our list of phases has no other structure of this formula, so none was compared.", "r²SCAN puts the magnetic metals Cr, Fe and Co too low in energy beside many of their compounds, so one that has been made can seem unstable, most of all where that element is among its competing phases. In our tests, the formation energies of CoSb, Co₂P, Zr₂Co, HfCo₂, FeGe, FeSi and Cr₃Si lay about 0.1 to 0.2 eV per atom above measured ones, but those of Pt's alloys with Cr or Fe (CrPt₃, FePt, FePt₃ and Fe₃Pt) lay about as far below.", "r²SCAN can give a metal moments that are too large, or that the real one lacks, and can choose the wrong order."], "caution": "Some of these results are doubtful; see the notes after them.", "structure": {"cell": {"a": 6.081}, "sites": [["Ti", "4a", 0, 0, 0], ["Cr", "4c", 0.25, 0.25, 0.25], ["Ir", "4d", 0.75, 0.75, 0.75], ["Al", "4b", 0.5, 0.5, 0.5]], "relaxed_in": "r²SCAN", "before_relaxation": {"source": "a calculated one from the Open Quantum Materials Database", "space_group": "F-43m", "cell": {"a": 6.092}, "sites": [["Ti", "4a", 0, 0, 0], ["Cr", "4c", 0.25, 0.25, 0.25], ["Ir", "4d", 0.75, 0.75, 0.75], ["Al", "4b", 0.5, 0.5, 0.5]]}}, "values": {"formation_energy_eV_per_atom": -0.686, "energy_above_hull_meV_per_atom": 38, "cohesive_energy_eV_per_atom": 5.41, "band_gap_eV": 0.0, "states_at_fermi_level_per_eV_per_atom": 0.69, "unenhanced_sommerfeld_coefficient_mJ_per_K2_per_mol_of_atoms": 1.62, "density_g_per_cm3": 9.42, "volume_Å3_per_atom": 14.05, "magnetic_order": "ferromagnetic", "kind_of_order_is_decided_in_this_method": false, "net_moment_μB_per_formula_unit": 2.0, "formation_energy_with_spin_orbit_eV_per_atom": -0.684, "band_gap_with_spin_orbit_eV": 0.0, "states_at_fermi_level_with_spin_orbit_per_eV_per_atom": 0.29, "dimensions_of_bonding": 3, "is_polar": false, "nearest_neighbours_Å": {"Cr–Al": 2.63, "Ti–Cr": 2.63, "Ti–Ir": 2.63}, "neighbours": {"Ti": "4 Cr at 2.63 Å, 4 Ir at 2.63 Å and 6 Al at 3.04 Å", "Cr": "4 Ti at 2.63 Å, 4 Al at 2.63 Å and 6 Ir at 3.04 Å", "Ir": "4 Ti at 2.63 Å, 4 Al at 2.63 Å and 6 Cr at 3.04 Å", "Al": "4 Cr at 2.63 Å, 4 Ir at 2.63 Å and 6 Ti at 3.04 Å"}, "lowest_mixture_of_other_formulas": [{"formula": "Ti13Ir8Al9", "space_group": "R3m", "share_of_atoms": 0.324, "formation_energy_eV_per_atom": -0.921, "structure_is_by_analogy": true}, {"formula": "Cr", "share_of_atoms": 0.25}, {"formula": "Ir2TiAl", "space_group": "I4/mmm", "share_of_atoms": 0.241, "formation_energy_eV_per_atom": -1.078, "structure_is_from": "OQMD"}, {"formula": "Ti8Ir7Al15", "space_group": "Imm2", "share_of_atoms": 0.185, "formation_energy_eV_per_atom": -0.896, "structure_is_by_analogy": true}], "energy_above_that_mixture_meV_per_atom": 38}, "notes_on_the_results": {"notes": ["The formation energy is relative to ω-Ti (lower in r²SCAN than its usual form), antiferromagnetic bcc Cr, fcc Ir and fcc Al.", "The magnetic order is undecided, since the lowest states are too close to rank with confidence.", "A distortion to a lower symmetry shifts atoms by up to 0.06 Å, which is averaged out in the structure that is given.", "Spin–orbit coupling's change in the states at the Fermi level is so large that it may come from a sharp peak in the density of states, and is then unreliable."]}, "run_times": {"relaxation_and_ground_state": ["The learned potential PET-OMat, first guess at the structure, which DFT may not use (4 atoms): 7 s on 4 vCPUs (AMD EPYC).", "r²SCAN single point, 2 runs (4 atoms, spin-polarised): 6 s (6×6×6 k-mesh) and 7 s (8×8×8 k-mesh, light settings) on 4 vCPUs (AMD EPYC).", "r²SCAN relaxation (4 atoms, 9×9×9 k-mesh, spin-polarised, 5 steps): 11 s on 4 vCPUs (AMD EPYC).", "r²SCAN relaxation, 4 runs (spin-polarised): from 10 s (8 atoms, 392 k-points, 5 steps) to 30 s (16 atoms, 196 k-points, 10 steps) on 16 vCPUs (AMD EPYC), summing to 80 s.", "r²SCAN single point, 7 runs (light settings): from 5 s (4 atoms, 8×8×8 k-mesh) to 39 s (16 atoms, 128 k-points, spin-polarised) on 4 vCPUs (AMD EPYC), summing to 2.3 min.", "r²SCAN single point, 4 runs (spin-polarised): from 11 s (8 atoms, 864 k-points) to 45 s (16 atoms, 1,024 k-points) on 16 vCPUs (AMD EPYC), summing to 1.9 min.", "r²SCAN single point with band energies, 2 runs (8 atoms, 864 k-points, spin-polarised): 14 s (bands at 8 k-points) and 25 s (bands at 213 k-points) on 16 vCPUs (AMD EPYC).", "r²SCAN single point with density of states (8 atoms, 196 k-points, 1,568-point k-mesh for the density of states, spin-polarised): 17 s on 16 vCPUs (AMD EPYC).", "r²SCAN+SOC single point with density of states (8 atoms, 196 k-points, 1,568-point k-mesh for the density of states): 90 s on 16 vCPUs (AMD EPYC).", "Together these used 1.7 vCPU-hours."]}}